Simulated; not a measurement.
{"subject": "Diffusion of S along the Σ3 (112)[1-10] symmetric tilt boundary of W (bcc)", "series": ["Solutes and the host's own atoms diffusing along the Σ3 (112)[1-10] symmetric tilt boundary of W (bcc), in which the moving element changes", "Diffusion of S along grain boundaries of W (bcc), in which the boundary changes", "Diffusion of S along the Σ3 (112)[1-10] symmetric tilt boundary of metals, in which the host changes"], "method": "Plane-wave PAW r²SCAN, at a cutoff of 330 eV, with no spin–orbit coupling, zero-point energy, tunnelling or entropy. The periodic cell has 120 sites and one defect, 9.0 Å from its images. Its size is fixed, as are the atoms at its second boundary, 13.0 Å away. The perfect crystal's cell has 128 sites, and meshes that are about as dense. A learned potential proposed the defect's forms and the hops between them, some of several atoms at once, within about 4.5 Å of the boundary. An optimiser of ours then relaxed on r²SCAN's forces the forms that might be lowest, and the forms and saddles of the lowest routes, aiming at 0.03 eV/Å, on 6 k-points and with a Gaussian smearing of 0.25 eV. Those runs had no spin. Hops in which atoms pass from site to site in a ring round the cell were left out. Each relaxed hop was traced from end to end, in steps that move no atom by more than about 1 Å, so a short one may have no points but its ends and its top. No frequencies were calculated. Each energy is a single point on 30 k-points, with a search for lower electronic states, extrapolated from a smearing of 0.15 eV. There the program solves a few k-points and interpolates to the rest, and the search's trials take a coarser mesh. The other methods are such single points on r²SCAN's deciding structures, on 30 k-points, scaled to their own volume of W: PBEsol (330 eV, lengths × 0.9952) and RPBE (330 eV, lengths × 1.0091). Lengths, charges and moments are r²SCAN's. A route is a chain of hops that carries S on without end, at least partly along the named direction, and its migration barrier is its highest point over that defect's lowest form. A guest and its vacancy or extra atom travel together, within about half the cell's width, so routes on which they part are left out. Each activation energy counts from the lowest state in its own cell, so where the boundary binds the mover it can have a higher one than the crystal and still carry more. An activation energy adds the cost of forming that defect from the lowest state of S in the same cell, with the host's atoms taken from or given to the perfect crystal.", "known_errors": "In random cases without a gap, a second search, twice as hard and on another potential, changed the easiest direction's value by 0.03 eV on average (2% of the mean value), and by over 0.1 eV in 4 of 32, and the other direction's by 0.02 eV on average (1% of the mean value), and by over 0.1 eV in 3 of 32. In tests, mostly of metals' grain boundaries, a new search in a cell of about twice the area changed the easiest direction's value by 0.15 eV on average (8% of the mean value), and by over 0.1 eV in 7 of 12, and the other direction's by 0.13 eV on average (6% of the mean value), and by over 0.1 eV in 3 of 11. One ordered boundary or interface at 0 K isn't a real one, which is more disordered and has many routes.", "lab_check": "This sort missed its lab check, of activation energies in metals. Differences between guests in one metal were off by 0.41 eV, or 148% of their measured size. Differences between metals' self-diffusion were off by 0.50 eV, or 54% of their measured size. Most guests' measurements are of the triple product, which includes segregation, and were compared with the route's top over the guest in the perfect crystal. The median of three of our higher-energy boundaries stood for a polycrystal. Each was taken in its easiest direction, though a real polycrystal needs the harder ones too.", "clean_boundary": {"method": "r²SCAN", "crystal": "bcc", "sigma": 3, "disorientation_deg": 60.0, "energy_J_m2": 0.831, "excess_volume_A": 0.09, "work_of_separation_J_m2": 6.65, "roomiest_hole_radius_A": 1.97, "roomiest_hole_radius_in_the_bulk_A": 1.77, "repeat_in_coincidence_cells": 1, "found_by": "A search of 3,727 trials on interatomic potentials, ranked by the learned PET-MAD, varied the grains' slide, the boundary's number of atoms and its repeat, at the crystal's composition. r²SCAN relaxed the lowest candidates, and this is the lowest of those that ended soundly, or the simplest that ties with it."}, "in_the_perfect_crystal": [{"defect": "S on a site", "searched": {"PET-MAD": {"starts": 5, "forms": 1}, "r²SCAN": {"forms": 1}}, "forms": [{"form": "A", "S": {"neighbours_A": {"W": [2.48, 2.48, 2.48, 2.49, 2.74]}, "next_atom_beyond_those_A": 3.05, "Voronoi_volume_A3": 15.7, "from_the_nearest_W_site_A": 0.49, "Bader_charge_e": -0.99}, "over_the_lowest_form_eV": {"r²SCAN": 0.0}}], "lowest_form_over_the_lowest_state_of_S_here_eV": {"r²SCAN": 0.0, "PBEsol": 0.0, "RPBE": 0.0}}, {"defect": "S in place of W, with one W vacancy", "not_calculated": "The learned potential put this defect's forms, and any routes that it found, over 1 eV above another's."}, {"defect": "S as an interstitial, or on a site beside an interstitial W atom", "searched": {"PET-MAD": {"starts": 42, "forms": 2, "paths": 66}, "r²SCAN": {"forms": 2, "paths": 2, "further_tops_looked_at": 5}}, "forms": [{"form": "A", "S": {"neighbours_A": {"W": [2.11, 2.12, 2.31, 2.31, 2.31, 2.31]}, "next_atom_beyond_those_A": 3.57, "Voronoi_volume_A3": 11.3, "from_the_nearest_W_site_A": 1.58, "Bader_charge_e": -1.39}, "over_the_lowest_form_eV": {"r²SCAN": 0.0}}, {"form": "B", "S": {"neighbours_A": {"W": [2.15, 2.16, 2.17, 2.17]}, "next_atom_beyond_those_A": 2.8, "Voronoi_volume_A3": 12.0, "from_the_nearest_W_site_A": 1.72, "Bader_charge_e": -1.25}, "over_the_lowest_form_eV": {"r²SCAN": 0.22}}], "lowest_form_over_the_lowest_state_of_S_here_eV": {"r²SCAN": 3.44, "PBEsol": 3.66, "RPBE": 3.41}, "main_hops": [{"hop": 1, "between_forms": ["A", "B"], "atoms_that_move_A": [["S", 0.79]], "S_at_the_top": {"neighbours_A": {"W": [2.15, 2.16, 2.17, 2.17]}, "next_atom_beyond_those_A": 2.8, "Voronoi_volume_A3": 12.0, "Bader_charge_e": -1.25}, "top": "Its higher end, as no barrier was found between the two.", "top_over_its_two_ends_eV": {"r²SCAN": [0.22, 0.0]}, "top_over_the_lowest_form_eV": {"r²SCAN": 0.22}}], "lowest_route_in_any_direction": {"hops_in_a_repeat": 4, "repeat_A": 3.17, "highest_hop": 1, "migration_barrier_eV": {"r²SCAN": 0.22, "PBEsol": 0.2, "RPBE": 0.16}}}], "at_the_boundary": [{"defect": "S on a site", "searched": {"PET-MAD": {"starts": 20, "forms": 6}, "r²SCAN": {"forms": 1}}, "forms": [{"form": "A", "S": {"height_A": 1.4, "neighbours_A": {"W": [2.45, 2.46, 2.51, 2.59, 2.68, 2.72]}, "next_atom_beyond_those_A": 3.01, "Voronoi_volume_A3": 15.7, "from_the_nearest_W_site_A": 0.52, "Bader_charge_e": -1.06}, "over_the_lowest_form_eV": {"r²SCAN": 0.0}}], "lowest_form_over_the_lowest_state_of_S_here_eV": {"r²SCAN": 0.0, "PBEsol": 0.0, "RPBE": 0.0}}, {"defect": "S in place of W, with one W vacancy", "not_calculated": "The learned potential put this defect's forms, and any routes that it found, over 1 eV above another's."}, {"defect": "S as an interstitial, or on a site beside an interstitial W atom", "searched": {"PET-MAD": {"starts": 128, "forms": 15, "paths": 371}, "r²SCAN": {"forms": 7, "paths": 15, "further_tops_looked_at": 34}}, "forms": [{"form": "A", "S": {"height_A": 3.86, "neighbours_A": {"W": [2.18, 2.21, 2.21, 2.34, 2.34, 2.51]}, "next_atom_beyond_those_A": 3.02, "Voronoi_volume_A3": 11.7, "from_the_nearest_W_site_A": 1.45, "Bader_charge_e": -1.4}, "host_atoms_well_off_their_sites": 12, "over_the_lowest_form_eV": {"r²SCAN": 0.0}}, {"form": "B", "S": {"height_A": 0.0, "neighbours_A": {"W": [2.18, 2.21, 2.21, 2.34, 2.34, 2.51]}, "next_atom_beyond_those_A": 3.01, "Voronoi_volume_A3": 11.7, "from_the_nearest_W_site_A": 1.66, "Bader_charge_e": -1.4}, "over_the_lowest_form_eV": {"r²SCAN": 0.01}}, {"form": "C", "S": {"height_A": 2.57, "neighbours_A": {"W": [2.17, 2.18, 2.24, 2.28, 2.43, 2.52]}, "next_atom_beyond_those_A": 3.0, "Voronoi_volume_A3": 11.7, "from_the_nearest_W_site_A": 1.42, "Bader_charge_e": -1.39}, "host_atoms_well_off_their_sites": 6, "over_the_lowest_form_eV": {"r²SCAN": 1.13}}], "lowest_form_over_the_lowest_state_of_S_here_eV": {"r²SCAN": 1.11, "PBEsol": 1.24, "RPBE": 1.12}, "main_hops": [{"hop": 1, "between_forms": ["C", "C"], "atoms_that_move_A": [["S", 3.0], ["W", 0.96]], "S_at_the_top": {"height_A": 2.12, "neighbours_A": {"W": [2.15, 2.15, 2.29, 2.31, 2.34, 2.49]}, "next_atom_beyond_those_A": 3.11, "Voronoi_volume_A3": 11.8, "Bader_charge_e": -1.37}, "top_over_its_two_ends_eV": {"r²SCAN": [0.64, 0.64]}, "top_over_the_lowest_form_eV": {"r²SCAN": 1.77}}, {"hop": 2, "between_forms": ["C", "A"], "atoms_that_move_A": [["S", 2.07], ["W", 0.81]], "S_at_the_top": {"height_A": 2.7, "neighbours_A": {"W": [2.16, 2.19, 2.22, 2.32]}, "next_atom_beyond_those_A": 2.83, "Voronoi_volume_A3": 13.2, "Bader_charge_e": -1.17}, "top_over_its_two_ends_eV": {"r²SCAN": [0.75, 1.88]}, "top_over_the_lowest_form_eV": {"r²SCAN": 1.88}}], "lowest_route_along_[1-10]": {"highest_hop": 1, "migration_barrier_eV": {"r²SCAN": 1.77, "PBEsol": 1.73, "RPBE": 1.66}}, "lowest_route_along_[11-1]": {"highest_hop": 2, "migration_barrier_eV": {"r²SCAN": 1.88, "PBEsol": 1.81, "RPBE": 1.73}}}], "result": {"in the perfect crystal": {"carried_in_r²SCAN_by": "S as an interstitial, or on a site beside an interstitial W atom", "activation_energy_eV": {"r²SCAN": 3.66, "PBEsol": 3.86, "RPBE": 3.57}}, "along [1-10]": {"carried_in_r²SCAN_by": "S as an interstitial, or on a site beside an interstitial W atom", "activation_energy_eV": {"r²SCAN": 2.88, "PBEsol": 2.97, "RPBE": 2.78}}, "along [11-1]": {"carried_in_r²SCAN_by": "S as an interstitial, or on a site beside an interstitial W atom", "activation_energy_eV": {"r²SCAN": 3.0, "PBEsol": 3.05, "RPBE": 2.85}}, "segregation_energy_eV_negative_if_bound": {"r²SCAN": -0.74, "PBEsol": -0.55, "RPBE": -0.56}, "easiest_top_over_the_lowest_state_in_the_perfect_crystal_eV": {"r²SCAN": 2.14, "PBEsol": 2.42, "RPBE": 2.23}, "easiest_direction_less_the_perfect_crystal_eV": {"r²SCAN": -0.78, "PBEsol": -0.89, "RPBE": -0.78}, "agreement": "The methods agree on the sign. In r²SCAN, PBEsol and RPBE the activation energy is lower along the boundary. They span 0.11 eV, or 12% of the largest.", "with_the_segregation_energy_counted": {"about": "That difference plus the segregation energy is the change in the activation energy of the flux of S, while it's dilute and in equilibrium with the perfect crystal. A strongly bound one soon fills its sites, and then gains less.", "easiest_direction_less_the_perfect_crystal_eV": {"r²SCAN": -1.52, "PBEsol": -1.44, "RPBE": -1.34}, "agreement": "The methods agree on the sign. In r²SCAN, PBEsol and RPBE that flux has a lower activation energy along the boundary. They span 0.18 eV, or 12% of the largest."}, "log10_rates": {"about": "The common logarithm of (kT/h) exp(−E/kT), per second, with that activation energy as E. The prefactor is assumed, and entropies and correlation are left out, so it may be off by a few powers of ten.", "at_100_C": {"easiest direction": {"r²SCAN": -26.0, "PBEsol": -27.2, "RPBE": -24.7, "spread": 2.5}, "perfect crystal": {"r²SCAN": -36.5, "PBEsol": -39.2, "RPBE": -35.3, "spread": 3.9}}, "at_400_C": {"easiest direction": {"r²SCAN": -8.4, "PBEsol": -9.1, "RPBE": -7.7, "spread": 1.4}, "perfect crystal": {"r²SCAN": -14.3, "PBEsol": -15.8, "RPBE": -13.6, "spread": 2.2}}}}, "structures": {"of": "S as an interstitial, or on a site beside an interstitial W atom, at the boundary, relaxed in r²SCAN", "cell_A": [[8.9633, 0.0, 0.0], [4.4816, 8.2333, 0.0], [0.0, 0.0, 26.0521]], "boundary_at_z_A": 13.03, "symbols": "W W W W W W W W W W W W W W W W W W W W W W W W W W W W W W W W W W W W W W W W W W W W W W W W W W W W W W W W W W W W W W W W W W W W W W W W W W W W W W W W W W W W W W W W W W W W W W W W W W W W W W W W W W W W W W W W W W W W W W W W S", "lowest_form_A": [[0.0, 0.48, 0.0], [2.24, 2.29, 1.37], [2.24, 2.29, 24.68], [4.48, 0.48, 0.0], [6.72, 2.29, 1.37], [6.72, 2.29, 24.68], [4.48, 3.22, 0.0], [6.72, 5.03, 1.37], [6.72, 5.03, 24.68], [4.48, 5.97, 0.0], [6.72, 7.78, 1.37], [6.72, 7.78, 24.68], [8.96, 3.22, 0.0], [11.2, 5.03, 1.37], [11.2, 5.03, 24.68], [8.96, 5.97, 0.0], [11.2, 7.78, 1.37], [11.2, 7.78, 24.68], [-0.0, 1.38, 2.62], [2.24, 0.45, 3.92], [0.0, 2.29, 5.19], [2.24, 1.37, 6.49], [0.0, 0.46, 7.77], [2.24, 2.29, 9.06], [0.0, 1.38, 10.35], [2.24, 0.47, 11.65], [0.01, 2.31, 12.92], [2.27, 1.39, 14.23], [0.02, 0.55, 15.44], [2.27, 2.36, 16.89], [0.02, 0.55, 18.33], [2.26, 1.38, 19.54], [0.0, 2.3, 20.86], [2.24, 0.46, 22.12], [0.0, 1.38, 23.42], [4.48, 1.38, 2.62], [6.72, 0.45, 3.92], [4.48, 2.29, 5.19], [6.72, 1.37, 6.48], [4.48, 0.46, 7.77], [6.72, 2.29, 9.06], [4.48, 1.38, 10.34], [6.73, 0.47, 11.63], [4.49, 2.31, 12.91], [6.7, -1.35, 14.19], [4.63, 0.54, 15.46], [6.76, 2.3, 16.89], [4.62, 0.53, 18.31], [6.76, 1.4, 19.57], [4.49, 2.3, 20.86], [6.72, 0.46, 22.13], [4.48, 1.38, 23.43], [4.48, 4.13, 2.62], [6.72, 3.2, 3.92], [4.48, 5.03, 5.19], [6.72, 4.12, 6.48], [4.48, 3.21, 7.77], [6.73, 5.04, 9.06], [4.49, 4.12, 10.33], [6.73, 3.21, 11.64], [4.48, 5.02, 12.86], [6.76, 1.4, 14.2], [4.49, 3.2, 15.5], [6.71, 5.06, 16.89], [4.49, 3.2, 18.27], [6.72, 4.13, 19.54], [4.47, 5.01, 20.92], [6.72, 3.2, 22.13], [4.49, 4.12, 23.44], [4.48, 6.87, 2.62], [6.72, 5.94, 3.92], [4.48, 7.78, 5.19], [6.72, 6.86, 6.49], [4.48, 5.95, 7.77], [6.72, 7.78, 9.06], [4.48, 6.87, 10.34], [6.72, 5.96, 11.65], [4.49, 7.78, 12.92], [6.72, 4.14, 14.23], [6.73, 6.88, 14.23], [7.2, 7.95, 16.88], [4.31, 5.8, 18.45], [6.72, 6.87, 19.54], [4.48, 7.77, 20.85], [6.72, 5.95, 22.12], [4.48, 6.87, 23.43], [8.96, 4.13, 2.62], [11.2, 3.2, 3.92], [8.96, 5.03, 5.19], [11.2, 4.12, 6.48], [8.96, 3.2, 7.77], [11.2, 5.03, 9.06], [8.96, 4.12, 10.35], [11.2, 3.21, 11.64], [8.96, 5.05, 12.93], [11.18, 4.1, 14.21], [8.96, 3.25, 15.51], [11.13, 5.02, 16.89], [8.96, 3.25, 18.26], [11.17, 4.1, 19.56], [8.95, 5.04, 20.85], [11.2, 3.2, 22.13], [8.96, 4.13, 23.43], [8.96, 6.87, 2.62], [11.2, 5.94, 3.92], [8.96, 7.78, 5.19], [11.2, 6.86, 6.48], [8.96, 5.95, 7.77], [11.2, 7.78, 9.06], [8.96, 6.87, 10.35], [11.2, 5.95, 11.63], [8.96, 7.8, 12.91], [13.28, 5.81, 15.32], [8.96, 5.98, 15.49], [11.23, 7.76, 16.89], [8.96, 5.97, 18.28], [11.18, 6.88, 19.58], [8.96, 7.79, 20.86], [11.19, 5.94, 22.14], [8.96, 6.87, 23.43], [5.21, 7.08, 16.89]], "top_of_the_easiest_route_A": [[0.0, 0.48, 0.0], [2.24, 2.29, 1.37], [2.24, 2.29, 24.68], [4.48, 0.48, 0.0], [6.72, 2.29, 1.37], [6.72, 2.29, 24.68], [4.48, 3.22, 0.0], [6.72, 5.03, 1.37], [6.72, 5.03, 24.68], [4.48, 5.97, 0.0], [6.72, 7.78, 1.37], [6.72, 7.78, 24.68], [8.96, 3.22, 0.0], [11.2, 5.03, 1.37], [11.2, 5.03, 24.68], [8.96, 5.97, 0.0], [11.2, 7.78, 1.37], [11.2, 7.78, 24.68], [-0.0, 1.35, 2.62], [2.23, 0.4, 3.92], [-0.01, 2.22, 5.2], [2.22, 1.28, 6.49], [-0.02, 0.35, 7.76], [2.23, 2.18, 9.07], [-0.0, 1.01, 10.44], [0.08, 2.48, 13.12], [2.27, 0.65, 14.42], [0.03, 1.53, 15.7], [2.27, 2.43, 16.98], [0.02, 0.57, 18.27], [2.26, 1.46, 19.56], [0.01, 2.35, 20.86], [2.25, 0.5, 22.14], [0.0, 1.41, 23.43], [4.47, 1.35, 2.62], [6.71, 0.41, 3.92], [4.47, 2.22, 5.2], [6.7, 1.29, 6.49], [4.44, 0.34, 7.78], [6.71, 2.17, 9.09], [4.44, 0.75, 10.52], [6.66, -1.12, 11.84], [4.51, 2.5, 13.12], [6.75, 0.64, 14.42], [4.5, 1.54, 15.71], [6.74, 2.42, 17.0], [4.5, 0.57, 18.28], [6.74, 1.46, 19.57], [4.49, 2.36, 20.86], [6.73, 0.5, 22.14], [4.49, 1.41, 23.43], [4.48, 4.1, 2.62], [6.71, 3.15, 3.91], [4.47, 4.95, 5.19], [6.71, 4.02, 6.46], [4.47, 3.08, 7.79], [6.76, 4.87, 8.96], [4.46, 3.44, 10.51], [6.72, 1.55, 11.81], [4.51, 5.26, 13.1], [6.76, 3.35, 14.47], [4.51, 4.28, 15.69], [6.75, 5.17, 16.99], [4.5, 3.32, 18.28], [6.74, 4.21, 19.57], [4.5, 5.1, 20.86], [6.73, 3.24, 22.14], [4.49, 4.15, 23.43], [4.48, 6.84, 2.62], [6.72, 5.89, 3.92], [4.47, 7.71, 5.2], [6.71, 6.78, 6.48], [4.45, 5.83, 7.72], [6.72, 7.7, 9.08], [4.14, 6.73, 10.21], [7.0, 4.11, 12.0], [4.48, 8.01, 13.1], [6.76, 6.12, 14.42], [4.51, 7.03, 15.69], [6.75, 7.91, 16.98], [4.5, 6.06, 18.28], [6.74, 6.95, 19.57], [4.49, 7.84, 20.86], [6.73, 5.99, 22.13], [4.49, 6.9, 23.43], [8.96, 4.1, 2.62], [11.19, 3.15, 3.92], [8.96, 4.96, 5.2], [11.19, 4.03, 6.49], [8.96, 3.06, 7.77], [11.19, 4.92, 9.05], [9.05, 3.63, 10.46], [11.24, 4.38, 11.79], [9.03, 5.27, 13.15], [11.25, 3.4, 14.4], [9.0, 4.28, 15.71], [11.24, 5.17, 16.98], [8.99, 3.32, 18.28], [11.22, 4.21, 19.56], [8.98, 5.1, 20.86], [11.21, 3.24, 22.13], [8.97, 4.15, 23.43], [8.96, 6.84, 2.62], [11.2, 5.89, 3.91], [8.95, 7.7, 5.2], [11.18, 6.78, 6.47], [8.95, 5.82, 7.78], [11.07, 7.71, 9.05], [8.93, 6.28, 10.52], [2.26, -1.04, 11.91], [8.98, 8.01, 13.14], [11.24, 6.14, 14.41], [8.99, 7.03, 15.71], [11.23, 7.91, 16.99], [8.99, 6.06, 18.28], [11.22, 6.95, 19.57], [8.98, 7.84, 20.86], [11.21, 5.99, 22.13], [8.97, 6.9, 23.43], [2.26, 1.64, 11.81], [14.65, 5.4, 10.9]]}, "run_times": ["search for forms and paths on the learned potential PET-MAD, 23 runs (120 to 129 atoms): 2 to 1,733 s each on 8 vCPUs (AMD EPYC, Intel Xeon).", "search for forms and paths on the learned potential PET-MAD, 2 runs (119 to 121 atoms): 2,211 to 5,609 s each on 16 vCPUs (AMD EPYC).", "force constants on the learned potential PET-MAD, from which DFT's optimiser starts, 9 runs (120 to 121 atoms): 44 to 130 s each on 8 vCPUs (AMD EPYC, Intel Xeon).", "r²SCAN relaxations of forms, paths and saddles in the DFT code, 15 runs (120 to 121 atoms): 13 to 183 s each on one H100.", "r²SCAN single point, with a search for lower electronic states, in the DFT code, 10 runs (120 to 129 atoms): 27 to 39 s each on one H100.", "PBEsol stresses of the perfect crystal, for its lattice, in the DFT code (1 atoms): 4 s on 16 vCPUs (AMD EPYC).", "PBEsol single point, with a search for lower electronic states, in the DFT code, 8 runs (120 to 129 atoms): 13 to 24 s each on one H100.", "RPBE stresses of the perfect crystal, for its lattice, in the DFT code (1 atoms): 5 s on 16 vCPUs (AMD EPYC).", "RPBE single point, with a search for lower electronic states, in the DFT code, 8 runs (120 to 129 atoms): 14 to 22 s each on one H100.", "r²SCAN single point, with a search for lower electronic states, in the DFT code, 2 runs (120 to 128 atoms): 241 to 387 s each on 16 vCPUs (AMD EPYC).", "PBEsol single point, with a search for lower electronic states, in the DFT code, 2 runs (120 to 128 atoms): 88 to 232 s each on 16 vCPUs (AMD EPYC).", "RPBE single point, with a search for lower electronic states, in the DFT code, 2 runs (120 to 128 atoms): 81 to 228 s each on 16 vCPUs (AMD EPYC).", "r²SCAN relaxations of forms, paths and saddles in the DFT code, 7 runs (128 to 129 atoms): 189 to 2,178 s each on 8 vCPUs (AMD EPYC 9755)."]}